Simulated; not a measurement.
{"formula": "Cd4ZnTe5", "space_group": "R3m", "property": "second-order optical susceptibility", "method": {"name": "r²SCAN perturbation theory to third order, for the electrons at low frequency with the ions held, on the structure from r²SCAN+rVV10", "program": "The DFT code, with our own scripts for the figures over directions", "known_error": "In our tests on CdTe, ZnGeP₂, GaAs and ZnO, whose gaps in r²SCAN are under 1.5 eV, the largest entries were 1.2, 1.2, 1.35 and 3.2 times those measured with infrared light (ZnO's by Zu et al., arXiv:2304.14532), and a smaller entry was far rougher."}, "notes": ["The response has local fields but no excitons, and keeps r²SCAN's own gap, which is about 1.2 eV on its k-mesh, though a mesh can miss the band edges.", "d is half of χ⁽²⁾, in Voigt's notation with x along a and z along c. Symmetry, and Kleinman's at low frequency, gives the entries that aren't listed, and all change sign in the inverted crystal.", "A powder's d is Kurtz and Perry's root mean square over orientations, which ignores phase matching. The largest d is a size, without its sign.", "The values leave out spin–orbit coupling.", "The remaining notes are on the crystal's structure and ground state.", "Without spin–orbit coupling, a narrow gap in r²SCAN+rVV10 of a compound of Sb, Te, Hg or Tl can be too wide as well as too narrow.", "With spin–orbit coupling a gap in r²SCAN+rVV10 is usually too narrow, so it needn't be nearer the real one than the gap without."], "values": {"powder_d_pm_per_V": 56.6, "largest_d_with_pump_and_harmonic_polarised_alike_pm_per_V": 85.6, "light_polarised_for_that_d": "along c", "d_pm_per_V": {"d33": -85.6, "d22": 53.6, "d31": 36.5}, "refractive_indices_for_light_polarised": {"across c": 2.755, "along c": 2.763}, "miller_ratio_pm_per_V": 0.196}, "structure": {"cell": {"a": 4.543, "c": 55.94}, "sites": [["Cd", "3a", 0, 0, 0], ["Cd", "3a", 0, 0, 0.1969], ["Cd", "3a", 0, 0, 0.4015], ["Cd", "3a", 0, 0, 0.5985], ["Zn", "3a", 0, 0, 0.7997], ["Te", "3a", 0, 0, 0.1465], ["Te", "3a", 0, 0, 0.3512], ["Te", "3a", 0, 0, 0.5482], ["Te", "3a", 0, 0, 0.7526], ["Te", "3a", 0, 0, 0.9497]], "relaxed_in": "r²SCAN+rVV10", "starting_structure": "a calculated one from the Alexandria database"}, "ground_state": {"method": "r²SCAN+rVV10", "program": "dft", "energy_above_hull_meV_per_atom": 14, "magnetic_order": "none"}, "notes_on_the_results": {"notes": ["Miller's ratio is the powder's d over the cube of the mean linear susceptibility. The run bounds its own numerical error at 0.08 pm/V in an entry of d."]}, "run_times": {"this_property": ["r²SCAN DFPT Raman tensors and χ⁽²⁾ with their ground state (10 atoms, 25 k-points, 675-point k-mesh for the density and further k-points of its own for the field's response): 13 min on 16 vCPUs (AMD EPYC)."]}}